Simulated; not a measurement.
{"fragment": "Rh(CO)3", "formula": "RhC3O3", "face": "Rh(111)", "about": "Part of a network of reactions for the thermal atomic layer deposition of Rh on itself. The slab was cut from the crystal at rev-vdW-DF2's lattice (a = 3.811 Å), and is 6.6 Å thick, with its lowest 50% of atoms held. In rev-vdW-DF2's tests of this slab with Cl, CO and an adatom, a finer k-mesh than the energies' moved an energy of adsorption by up to 0.01 eV (0.6%), a wider cell (where the site was the same) by 0.04 eV (2.1%), and more held layers by 0.06 eV (3.0%), where the percentages are of those energies' mean size. The clean slab has no moment in rev-vdW-DF2, but r²SCAN+rVV10 has a magnetic state that is 3 meV an atom lower, which isn't used.", "method": "Plane-wave PAW DFT. rev-vdW-DF2 made the structures and vibrations, from starts that learned potentials proposed, and r²SCAN+rVV10, optB88-vdW and RPBE are single points on those structures. optB88-vdW is close kin to rev-vdW-DF2, so their agreement shows little, and RPBE has no dispersion, so it binds large fragments too weakly. A star marks what is adsorbed. Each fragment is alone in its cell on a clean face, where a film that grows is crowded and rough. Energies are electronic, with no zero-point energy unless they say so. The slab is Rh64, with its lowest 32 atoms held, in a cell of 1.01 nm² by 25 Å, with a dipole correction. Its k-mesh is 2×2 shifted for structures and 3×3 shifted for energies, which are extrapolated from a Gaussian smearing of 0.2 eV. Each energy had a search for lower electronic states. rev-vdW-DF2's also tested for a magnet, and the other methods have spin only where it found one. Free molecules and solids were relaxed in rev-vdW-DF2 too, in cells and meshes of their own, and each method has one cutoff for them and the slab. Atoms count as bonded within 1.22 times the sum of their covalent radii plus 0.1 Å, and hollows of different stacking aren't told apart. Wavenumbers are with the slab held still, so by the reduced mass the stretch of a bond to one of its atoms is too low, by up to about half where that atom is much the lighter.", "search": "The learned potential PET-MAD relaxed 112 starts, which were made by docking it at random sites. It then tried 96 changes to the lowest. Another learned potential relaxed 144 more starts. DFT relaxed 5 of the proposed structures.", "known_errors": ["Against 9 binding energies of H, O and small molecules on Ru, Rh and Ir, derived from measurements, the mean absolute error was 0.33 eV (29% of the mean size) in rev-vdW-DF2, 0.49 (43%) in r²SCAN+rVV10, 0.33 (29%) in optB88-vdW and 0.29 (25%) in RPBE. In rev-vdW-DF2, all of them were too strong. RPBE's error is mostly that of NH₃ and two alkanes, which it binds too weakly or not at all. In rev-vdW-DF2, 7 differences between them of over 0.2 eV (0.61 on average) were 25% off, and 100% had the right sign. So rev-vdW-DF2 missed our pass mark (0.2 eV and 25%, with differences under 50% off and 85% right in sign). Trends between faces are barely tested. No measured case had a halogen, a precursor or a large ligand, or was on Mo or a compound.", "In all 26 whole reactions that were checked against tabulated enthalpies (of metal halides, carbonyls and RuO₄), all four methods put the way from the gaseous precursor to the film too far uphill, by a mean 1.6 to 1.9 eV a molecule (47% to 57% of the mean size). Their spread doesn't show this error, and how it's shared among the steps is unknown.", "A random 75 early fragments were searched again, about three times as hard and from another seed. In rev-vdW-DF2 that found a state over 0.1 eV lower (3% of a mean formation energy) in 6 of them, by at most 0.8 eV. The larger ones among them had had about 50 to 65 starts on PET-MAD, where later ones have 112."], "first_starts_that_became_something_else_on_PET-MAD": {"Rh(CO)2* + CO*": 5}, "formation_energy_eV": {"reaction": "Rh(solid) + 3 CH4(g) + 3 H2O(g) → Rh(CO)3* + 9 H2(g)", "rev-vdW-DF2": 3.37, "r²SCAN+rVV10": 3.69, "optB88-vdW": 3.19, "RPBE": 4.69, "range": "1.50 eV, 40% of their mean size (0.50 eV without RPBE)", "signs": "agree"}, "in_rev-vdW-DF2": {"bonded": "Rh to 3 Rh; C to 1 Rh (×2); C to 3 Rh", "bonds_to_the_slab_Å": {"Rh1–Rh(s)": [2.55, 2.69, 2.79], "C2–Rh(s)": [1.99], "C4–Rh(s)": [2.0, 2.05, 2.1], "C6–Rh(s)": [1.94]}, "own_bonds_Å": {"Rh1–C2": 1.97, "C2–O3": 1.18, "Rh1–O5": 2.23, "C4–O5": 1.24, "Rh1–C6": 2.02, "C6–O7": 1.18}, "bader_charge_e": -0.52, "bader_charges_e": {"Rh1": 0.44, "C2": 0.82, "O3": -1.07, "C4": 0.58, "O5": -1.07, "C6": 0.85, "O7": -1.07}, "work_function_eV": {"clean": 5.43, "with_it": 5.74}, "d_band_centre_of_the_bonded_atoms_when_clean_eV": -1.77, "largest_move_of_a_slab_atom_Å": 0.18, "wavenumbers_cm-1": "46 63 74 105 166 189 205 210 267 351 367 374 393 403 407 436 447 499 1474 1794 1818", "poses_and_their_eV_above_it_on_the_structures_mesh": [["Rh to 3 Rh; C to 1 Rh (×2); C to 3 Rh", 0.0], ["Rh to 3 Rh; C to 1 Rh (×2); C to 3 Rh", 0.04], ["Rh to 3 Rh; C to 1 Rh; C to 3 Rh", 0.22], ["Rh to 3 Rh; C to 3 Rh (×2); O to 1 Rh", 0.35], ["Rh to 3 Rh; C to 1 Rh (×2)", 0.53]], "structure_Å": "Rh1 0.00 0.00 2.23; C2 -0.46 1.91 2.14; O3 -0.68 2.72 2.98; C4 1.03 -2.27 1.36; O5 0.88 -2.02 2.56; C6 -1.92 -0.64 2.10; O7 -2.59 -0.82 3.05; Rh(s) -1.75 -0.68 0.17; Rh(s) 1.04 -0.67 0.00; Rh(s) -0.34 1.70 0.17; Rh(s) -0.36 -3.05 0.07; Rh(s) 2.39 -3.04 0.10"}, "notes_on_the_results": {"doubts": ["It has a ligand that touches its Rh only by another atom than the usual C, which is 2.65 Å away."]}, "run_times": ["a search for a fragment's poses with the learned potential PET-MAD (71 atoms): 614 s on 16 vCPUs (AMD EPYC).", "relaxations with a learned potential, and not DFT (71 atoms): 28 s on one shared H100.", "rev-vdW-DF2 relaxation of a slab, 6 runs (64 to 71 atoms): 27 to 341 s each on 16 vCPUs (AMD EPYC).", "rev-vdW-DF2 single point on a slab, with a search for lower electronic states, 3 runs (64 to 71 atoms): 18 to 370 s each on 16 vCPUs (AMD EPYC).", "r²SCAN+rVV10 single point on a slab, with a search for lower electronic states, 2 runs (64 to 71 atoms): 101 to 154 s each on 16 vCPUs (AMD EPYC).", "optB88-vdW single point on a slab, with a search for lower electronic states, 2 runs (64 to 71 atoms): 40 to 61 s each on 16 vCPUs (AMD EPYC).", "RPBE single point on a slab, with a search for lower electronic states, 2 runs (64 to 71 atoms): 29 to 52 s each on 16 vCPUs (AMD EPYC).", "rev-vdW-DF2 force constants of an adsorbate by finite differences in the DFT code, 2 runs (71 atoms): 329 to 652 s each on 16 vCPUs (AMD EPYC)."]}